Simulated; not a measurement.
{"formula": "SrCa2PdO5", "space_group": "Immm", "property": "orbital make-up of the electronic states", "method": {"name": "r²SCAN, with Löwdin's projections of the states", "program": "our DFT code", "known_error": "In our tests on 61 crystals, our DFT code and VASP agreed within 0.05 eV on a centre and 1 point on a share nine times in ten, but another choice of orbitals often changes a share by 10 to 60% of itself, and typically moves a centre by 0.1 eV, or by 0.3 for an early metal's d and 0.7 for a metal's p."}, "notes": ["Our DFT code projects the states on free atoms' orbitals, made orthogonal by Löwdin's method, and our own script averages over energy, so counts and shares are approximate.", "A shell's centre is the mean energy of the middle 80% of its filled states, over all its element's atoms, and its marks are the means around their 10% and 90% points. Its count includes its share of the bonds, so a formally empty shell has one too.", "What a shell has below the lowest energy that is counted, as in the 2s bands of N, O and F, is left out, so its count can be short.", "Energies are from the valence-band top, and states are counted down to −12 eV. A shell may have gaps between its marks, so its centre is a mean and needn't be a level. Weight in a distant band can pull a mark far out, and the centre too.", "The shares of the highest filled and the lowest empty state are means over any states that are degenerate with them. Those within 0.3 eV can differ, since a flatter band nearby can outweigh that state.", "The rest of the states lies in shells that aren't named, such as most elements' outer s, or in no orbital, as between the atoms. Most metals' empty p shells aren't projected on, so their neighbours' counts and shares take in part of that weight.", "The empty d shells of Sr and Ca are projected on for the shares, and not for the counts.", "The d shells of Sr and Ca are wide enough to take in part of the neighbours' states, so their weight in the filled states can be too high."], "caution": "The crystal's structure or ground state is in some doubt; see the notes after the results.", "structure": {"cell": {"a": 3.834, "b": 5.657, "c": 11.134}, "sites": [["Sr", "2a", 0, 0, 0], ["Ca", "4j", 0.5, 0, 0.2899], ["Pd", "2c", 0.5, 0.5, 0], ["O", "2d", 0.5, 0, 0.5], ["O", "8l", 0, 0.2427, 0.3677]], "relaxed_in": "r²SCAN", "starting_structure": "a calculated one from the Alexandria database"}, "values": {"filled_shells": {"Pd 4d": {"electrons_per_atom": 7.8, "centre_eV": -4.08, "lower_mark_eV": -6.0, "upper_mark_eV": -0.5}, "O 2p": {"electrons_per_atom": 5.2, "centre_eV": -2.27, "lower_mark_eV": -5.1, "upper_mark_eV": -0.6}}, "shares_within_0.3_eV_of_the_valence_band_top_percent": {"O 2p": 55, "Pd 4d": 39, "Ca 3d": 2, "Sr 4d": 2, "the rest": 3}, "shares_within_0.3_eV_of_the_conduction_band_bottom_percent": {"Pd 4d": 55, "O 2p": 27, "Ca 3d": 2, "Sr 4d": 1, "the rest": 15}, "shares_of_the_highest_filled_state_percent": {"O 2p": 58, "Pd 4d": 37, "Ca 3d": 2, "the rest": 3}, "shares_of_the_lowest_empty_state_percent": {"Pd 4d": 59, "O 2p": 20, "Ca 3d": 2, "Sr 4d": 2, "the rest": 17}}, "ground_state": {"method": "r²SCAN", "program": "our DFT code", "energy_above_hull_meV_per_atom": 58, "magnetic_order": "none"}, "notes_on_the_results": {"notes": ["The remaining notes are on the crystal's structure and ground state.", "In r²SCAN, a gap as narrow as this crystal's is often half the real one, or less."]}, "run_times": {"this_property": ["Our DFT code, r²SCAN single point with density of states, 2 runs (9 atoms, 8×8×8 k-mesh, 15×15×15 k-mesh for the density of states): 23 to 26 s each on 16 vCPUs (AMD EPYC).", "Of these, the runs added for the analysis of the shells (methods run: r²SCAN) used 6.1 vCPU-minutes.", "Of these, the runs added for the analysis of the band edges (methods run: r²SCAN) used 6.9 vCPU-minutes.", "A calculation may also rest on runs that weren't added for it."]}}